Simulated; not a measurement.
{"material": "Si₀.₂₅Ge₀.₇₅/Si₀.₉₀₆₂₅Sn₀.₀₉₃₇₅ on Si₀.₂₅Ge₀.₇₅(001)", "family": "junctions of silicon, germanium and tin", "design": {"substrate": "Si0.25Ge0.75", "face": "001", "first": "Si0.25Ge0.75", "second": "Si0.90625Sn0.09375"}, "junction": "Si₀.₂₅Ge₀.₇₅/Si₀.₉₀₆₂₅Sn₀.₀₉₃₇₅ on Si₀.₂₅Ge₀.₇₅(001)", "substrate": "Si0.25Ge0.75", "face": "001", "method": "VASP 6.6.1, with our DFT code for larger cells. Each layer is strained to the substrate's lattice and relaxed in r²SCAN+rVV10. Its band edges are HSE06's, plus the shift that spin–orbit coupling gives the valence edge in r²SCAN. A superlattice of the two, relaxed in r²SCAN, lines them up. An alloy's conduction edge is the centre of its lowest unfolded valley. An alloy's valence edge comes from the centre of its cell's three top levels, split again by the standard three-band formula, with its parents' calculated splitting under this strain and the cell's own strength of spin–orbit coupling. For both layers, our DFT code then relaxed the small cell and several random ones of 256 atoms in r²SCAN+rVV10, under the same strain, and calculated their levels in HSE06. The random cells' mean edges take the place of the small cell's. They are lined up with that cell by the mean potential at their atoms. The two programs' energies are matched at the small cell's highest filled and lowest empty levels, and our DFT code's unfolded weights are scaled to match VASP's in the small cell. The superlattice, the spin–orbit shift and the structures that are shown are the small cell's. In each random cell, the top levels that the strain leaves within 0.1 eV of the highest are averaged and split again, and a valley's centre leaves out levels over 1 eV above its median.", "check_against_measurements": {"summary": "Against 19 measured junctions on (001), the barrier for holes missed by 0.10 eV on average, which passed narrowly. Most were measured by only one laboratory each, 17 have pure silicon as one side, and only three differ in tin, by up to 10%. The four barriers for electrons all join silicon to alloys with at most 35% germanium, so those in germanium-rich or tin alloys are unchecked, as are junctions of germanium with its tin alloys, the (110) face and the gaps.", "properties": {"barrier for holes": {"bar": "met", "least_change_taken_as_resolved": "0.2 eV"}, "barrier for electrons": {"bar": "missed, with only four measured junctions against the six needed, though those were 0.05 eV off on average", "least_change_taken_as_resolved": "0.2 eV"}}}, "limits": "The atoms are at rest and the interfaces abrupt. Each layer is taken as coherent and uniform, whether or not it could be grown so. This method's gaps are mostly too small, by up to about 0.3 eV in cubic III–V compounds, 0.5 in cubic II–VI ones and 0.9 in ZnO, so it can close a narrow gap that is really open. The random cells' standard errors are only from the scatter between them, and their edges aren't known to have converged with their size. A widely spread valley's centre is only a rough stand-in for a band edge, since real states lie below it. It depends a little on how the two programs' energies are matched, and on how far up its levels are counted. Alloys of very unlike anions can have partly localised states above their valence edge. The check against measurements was made without the larger cells, so it doesn't test that step.", "definition": "A barrier is the step in energy that a carrier meets in passing from the first layer into the second, as the mean of the superlattice's two interfaces. For electrons it is the second layer's conduction edge less the first's, and for holes the first layer's valence edge less the second's.", "barriers_eV": {"HSE06": {"electrons": -0.486, "holes": 0.285}, "HSE06 with spin–orbit coupling": {"electrons": -0.486, "holes": 0.335}}, "alignment_as_calculated": "of type II, with electrons in the second layer and holes in the first, whose edges lie 0.47 eV apart", "first_layer": {"material": "Si0.25Ge0.75", "cell": "one special quasirandom structure of 32 atoms, and 4 random cells of 256 for its edges", "unstrained_a_by_Vegards_law_A": 5.596, "mean_strain_in_plane_percent": 0.0, "strain_along_growth_axis_percent": -0.19, "mean_tensile_stress_in_plane_GPa": 0.2, "mean_bond_lengths_A": {"Ge–Ge": 2.441, "Si–Ge": 2.403, "Si–Si": 2.367}, "band_gap_eV": {"HSE06": 1.033, "HSE06 with spin–orbit coupling": 0.955}, "standard_errors_of_the_random_cells_mean_eV": {"valence_edge": 0.001, "conduction_edge": 0.003, "gap": 0.003}, "HSE06_valleys_above_conduction_edge_eV": {"Δ": [0.01, 0.01, 0.0], "L": [0.09, 0.09, 0.09, 0.09], "X": [0.17, 0.17, 0.15], "Γ": [0.66]}, "splitting_of_top_two_valence_bands_from_its_parents_under_this_strain_eV": 0.0, "small_cells_own_highest_level_above_the_valence_edge_eV": 0.006, "structure_before_relaxing": {"cell_A": [[7.914, 0.0, 0.0], [0.0, 7.914, 0.0], [0.0, 0.0, 11.192]], "symbols": ["Ge", "Ge", "Ge", "Ge", "Si", "Ge", "Ge", "Ge", "Ge", "Ge", "Ge", "Ge", "Si", "Si", "Ge", "Ge", "Ge", "Ge", "Ge", "Si", "Ge", "Ge", "Ge", "Ge", "Ge", "Ge", "Si", "Ge", "Si", "Ge", "Si", "Si"], "positions_A": [[0.0, 0.0, 0.7], [1.978, 0.0, 2.098], [1.978, 1.978, 3.498], [0.0, 1.978, 4.896], [0.0, 0.0, 6.296], [1.978, 0.0, 7.694], [1.978, 1.978, 9.094], [0.0, 1.978, 10.492], [0.0, 3.957, 0.7], [1.978, 3.957, 2.098], [1.978, 5.935, 3.498], [0.0, 5.935, 4.896], [0.0, 3.957, 6.296], [1.978, 3.957, 7.694], [1.978, 5.935, 9.094], [0.0, 5.935, 10.492], [3.957, 0.0, 0.7], [5.935, 0.0, 2.098], [5.935, 1.978, 3.498], [3.957, 1.978, 4.896], [3.957, 0.0, 6.296], [5.935, 0.0, 7.694], [5.935, 1.978, 9.094], [3.957, 1.978, 10.492], [3.957, 3.957, 0.7], [5.935, 3.957, 2.098], [5.935, 5.935, 3.498], [3.957, 5.935, 4.896], [3.957, 3.957, 6.296], [5.935, 3.957, 7.694], [5.935, 5.935, 9.094], [3.957, 5.935, 10.492]]}, "structure_after_relaxing": {"cell_A": [[7.914, 0.0, 0.0], [0.0, 7.914, 0.0], [0.0, 0.0, 11.171]], "symbols": ["Ge", "Ge", "Ge", "Ge", "Si", "Ge", "Ge", "Ge", "Ge", "Ge", "Ge", "Ge", "Si", "Si", "Ge", "Ge", "Ge", "Ge", "Ge", "Si", "Ge", "Ge", "Ge", "Ge", "Ge", "Ge", "Si", "Ge", "Si", "Ge", "Si", "Si"], "positions_A": [[-0.004, -0.005, 0.7], [1.989, -0.004, 2.1], [2.006, 1.983, 3.525], [-0.0, 1.983, 4.945], [-0.008, -0.012, 6.29], [1.959, -0.006, 7.651], [1.974, 2.008, 9.035], [-0.0, 1.987, 10.468], [-0.008, 3.963, 0.706], [1.984, 3.962, 2.094], [1.974, 5.932, 3.51], [-0.024, 5.93, 4.917], [0.017, 3.968, 6.311], [1.984, 3.962, 7.631], [2.005, 5.904, 9.051], [-0.023, 5.928, 10.438], [3.963, -0.035, 0.668], [5.927, -0.027, 2.13], [5.909, 1.987, 3.533], [3.957, 2.009, 4.921], [3.965, 0.02, 6.262], [5.955, -0.028, 7.68], [5.94, 1.983, 9.057], [3.958, 1.982, 10.46], [3.967, 3.992, 0.674], [5.931, 3.985, 2.125], [5.938, 5.928, 3.517], [3.979, 5.905, 4.894], [3.938, 3.94, 6.284], [5.928, 3.983, 7.657], [5.91, 5.93, 9.072], [3.979, 5.932, 10.431]]}}, "second_layer": {"material": "Si0.90625Sn0.09375", "cell": "one special quasirandom structure of 32 atoms, and 4 random cells of 256 for its edges", "unstrained_a_by_Vegards_law_A": 5.535, "mean_strain_in_plane_percent": 1.1, "strain_along_growth_axis_percent": -0.95, "mean_tensile_stress_in_plane_GPa": 1.9, "mean_bond_lengths_A": {"Si–Si": 2.38, "Si–Sn": 2.536, "Sn–Sn": 2.699}, "band_gap_eV": {"HSE06": 0.832, "HSE06 with spin–orbit coupling": 0.804}, "standard_errors_of_the_random_cells_mean_eV": {"valence_edge": 0.008, "conduction_edge": 0.002, "gap": 0.008}, "HSE06_valleys_above_conduction_edge_eV": {"Δ": [0.18, 0.18, 0.0], "X": [0.3, 0.3, 0.15], "L": [0.88, 0.88, 0.88, 0.88], "Γ": [1.95]}, "splitting_of_top_two_valence_bands_from_its_parents_under_this_strain_eV": 0.111, "small_cells_own_highest_level_above_the_valence_edge_eV": 0.03, "structure_before_relaxing": {"cell_A": [[7.914, 0.0, 0.0], [0.0, 7.914, 0.0], [0.0, 0.0, 10.957]], "symbols": ["Si", "Si", "Si", "Si", "Si", "Si", "Si", "Si", "Si", "Si", "Si", "Si", "Si", "Si", "Si", "Si", "Si", "Si", "Si", "Si", "Si", "Si", "Sn", "Si", "Si", "Si", "Si", "Si", "Si", "Sn", "Si", "Sn"], "positions_A": [[0.0, 0.0, 0.685], [1.978, 0.0, 2.054], [1.978, 1.978, 3.424], [0.0, 1.978, 4.793], [0.0, 0.0, 6.163], [1.978, 0.0, 7.533], [1.978, 1.978, 8.902], [0.0, 1.978, 10.272], [0.0, 3.957, 0.685], [1.978, 3.957, 2.054], [1.978, 5.935, 3.424], [0.0, 5.935, 4.793], [0.0, 3.957, 6.163], [1.978, 3.957, 7.533], [1.978, 5.935, 8.902], [0.0, 5.935, 10.272], [3.957, 0.0, 0.685], [5.935, 0.0, 2.054], [5.935, 1.978, 3.424], [3.957, 1.978, 4.793], [3.957, 0.0, 6.163], [5.935, 0.0, 7.533], [5.935, 1.978, 8.902], [3.957, 1.978, 10.272], [3.957, 3.957, 0.685], [5.935, 3.957, 2.054], [5.935, 5.935, 3.424], [3.957, 5.935, 4.793], [3.957, 3.957, 6.163], [5.935, 3.957, 7.533], [5.935, 5.935, 8.902], [3.957, 5.935, 10.272]]}, "structure_after_relaxing": {"cell_A": [[7.914, 0.0, 0.0], [0.0, 7.914, 0.0], [0.0, 0.0, 10.965]], "symbols": ["Si", "Si", "Si", "Si", "Si", "Si", "Si", "Si", "Si", "Si", "Si", "Si", "Si", "Si", "Si", "Si", "Si", "Si", "Si", "Si", "Si", "Si", "Sn", "Si", "Si", "Si", "Si", "Si", "Si", "Sn", "Si", "Sn"], "positions_A": [[0.043, -0.007, 0.738], [1.962, -0.002, 2.112], [1.96, 1.958, 3.426], [0.02, 1.958, 4.764], [0.023, -0.0, 6.11], [1.959, 0.012, 7.512], [1.97, 1.974, 8.917], [0.132, 1.97, 10.403], [0.022, 3.976, 0.714], [1.962, 3.959, 2.111], [1.978, 5.953, 3.404], [0.037, 5.947, 4.743], [0.132, 3.947, 6.017], [1.953, 3.939, 7.505], [1.867, 5.934, 8.805], [0.033, 5.962, 10.299], [3.921, 0.094, 0.837], [5.954, 0.02, 2.088], [5.954, 1.979, 3.453], [3.935, 1.958, 4.77], [3.937, -0.024, 6.14], [5.959, -0.081, 7.411], [5.927, 1.871, 9.02], [3.813, 1.966, 10.413], [3.936, 3.868, 0.811], [5.952, 3.936, 2.084], [5.934, 5.933, 3.425], [3.917, 5.946, 4.746], [3.819, 3.966, 6.048], [5.95, 4.042, 7.416], [6.065, 6.06, 8.902], [3.943, 5.955, 10.296]]}}, "superlattice_before_relaxing": {"cell_A": [[7.914, 0.0, 0.0], [0.0, 7.914, 0.0], [0.0, 0.0, 33.204]], "symbols": ["Ge", "Ge", "Ge", "Ge", "Si", "Ge", "Ge", "Ge", "Ge", "Ge", "Ge", "Ge", "Si", "Si", "Ge", "Ge", "Ge", "Ge", "Ge", "Si", "Ge", "Ge", "Ge", "Ge", "Ge", "Ge", "Si", "Ge", "Si", "Ge", "Si", "Si", "Ge", "Ge", "Ge", "Ge", "Ge", "Ge", "Ge", "Ge", "Ge", "Ge", "Ge", "Si", "Ge", "Ge", "Si", "Ge", "Si", "Si", "Si", "Si", "Si", "Si", "Si", "Si", "Si", "Si", "Si", "Si", "Si", "Si", "Si", "Si", "Si", "Si", "Si", "Si", "Si", "Si", "Sn", "Si", "Si", "Si", "Si", "Si", "Si", "Sn", "Si", "Sn", "Si", "Si", "Si", "Si", "Si", "Si", "Si", "Si", "Si", "Si", "Si", "Si", "Si", "Si", "Si", "Si"], "positions_A": [[7.91, 7.909, 0.7], [1.989, 7.91, 2.1], [2.006, 1.983, 3.525], [7.913, 1.983, 4.945], [7.906, 7.902, 6.29], [1.959, 7.908, 7.651], [1.974, 2.008, 9.035], [7.914, 1.987, 10.468], [7.906, 3.963, 0.706], [1.984, 3.962, 2.094], [1.974, 5.932, 3.51], [7.89, 5.93, 4.917], [0.017, 3.968, 6.311], [1.984, 3.962, 7.631], [2.005, 5.904, 9.051], [7.891, 5.928, 10.438], [3.963, 7.879, 0.668], [5.927, 7.887, 2.13], [5.909, 1.987, 3.533], [3.957, 2.009, 4.921], [3.965, 0.02, 6.262], [5.955, 7.886, 7.68], [5.94, 1.983, 9.057], [3.958, 1.982, 10.46], [3.967, 3.992, 0.674], [5.931, 3.985, 2.125], [5.938, 5.928, 3.517], [3.979, 5.905, 4.894], [3.938, 3.94, 6.284], [5.928, 3.983, 7.657], [5.91, 5.93, 9.072], [3.979, 5.932, 10.431], [7.91, 7.909, 11.871], [1.989, 7.91, 13.271], [2.006, 1.983, 14.697], [7.913, 1.983, 16.116], [7.906, 3.963, 11.877], [1.984, 3.962, 13.265], [1.974, 5.932, 14.682], [7.89, 5.93, 16.088], [3.963, 7.879, 11.839], [5.927, 7.887, 13.302], [5.909, 1.987, 14.704], [3.957, 2.009, 16.092], [3.967, 3.992, 11.845], [5.931, 3.985, 13.297], [5.938, 5.928, 14.688], [3.979, 5.905, 16.066], [0.043, 7.907, 17.495], [1.962, 7.912, 18.869], [1.96, 1.958, 20.183], [0.02, 1.958, 21.521], [0.023, 7.914, 22.867], [1.959, 0.012, 24.269], [1.97, 1.974, 25.673], [0.132, 1.97, 27.16], [0.022, 3.976, 17.47], [1.962, 3.959, 18.868], [1.978, 5.953, 20.16], [0.037, 5.947, 21.499], [0.132, 3.947, 22.774], [1.953, 3.939, 24.262], [1.867, 5.934, 25.562], [0.033, 5.962, 27.056], [3.921, 0.094, 17.594], [5.954, 0.02, 18.845], [5.954, 1.979, 20.21], [3.935, 1.958, 21.527], [3.937, 7.89, 22.896], [5.959, 7.833, 24.168], [5.927, 1.871, 25.776], [3.813, 1.966, 27.17], [3.936, 3.868, 17.568], [5.952, 3.936, 18.841], [5.934, 5.933, 20.182], [3.917, 5.946, 21.503], [3.819, 3.966, 22.805], [5.95, 4.042, 24.173], [6.065, 6.06, 25.659], [3.943, 5.955, 27.052], [0.043, 7.907, 28.46], [1.962, 7.912, 29.834], [1.96, 1.958, 31.148], [0.02, 1.958, 32.486], [0.022, 3.976, 28.435], [1.962, 3.959, 29.833], [1.978, 5.953, 31.125], [0.037, 5.947, 32.464], [3.921, 0.094, 28.559], [5.954, 0.02, 29.81], [5.954, 1.979, 31.175], [3.935, 1.958, 32.492], [3.936, 3.868, 28.533], [5.952, 3.936, 29.806], [5.934, 5.933, 31.147], [3.917, 5.946, 32.468]]}, "superlattice_after_relaxing": {"cell_A": [[7.914, 0.0, 0.0], [0.0, 7.914, 0.0], [0.0, 0.0, 33.204]], "symbols": ["Ge", "Ge", "Ge", "Ge", "Si", "Ge", "Ge", "Ge", "Ge", "Ge", "Ge", "Ge", "Si", "Si", "Ge", "Ge", "Ge", "Ge", "Ge", "Si", "Ge", "Ge", "Ge", "Ge", "Ge", "Ge", "Si", "Ge", "Si", "Ge", "Si", "Si", "Ge", "Ge", "Ge", "Ge", "Ge", "Ge", "Ge", "Ge", "Ge", "Ge", "Ge", "Si", "Ge", "Ge", "Si", "Ge", "Si", "Si", "Si", "Si", "Si", "Si", "Si", "Si", "Si", "Si", "Si", "Si", "Si", "Si", "Si", "Si", "Si", "Si", "Si", "Si", "Si", "Si", "Sn", "Si", "Si", "Si", "Si", "Si", "Si", "Sn", "Si", "Sn", "Si", "Si", "Si", "Si", "Si", "Si", "Si", "Si", "Si", "Si", "Si", "Si", "Si", "Si", "Si", "Si"], "positions_A": [[7.897, 7.914, 0.668], [1.987, 7.924, 2.068], [2.0, 1.987, 3.512], [7.914, 1.985, 4.945], [7.906, 7.9, 6.287], [1.957, 7.907, 7.656], [1.972, 2.01, 9.044], [7.917, 1.989, 10.492], [7.895, 3.966, 0.659], [1.98, 3.956, 2.06], [1.978, 5.935, 3.477], [7.892, 5.932, 4.899], [0.018, 3.974, 6.308], [1.984, 3.964, 7.634], [2.005, 5.903, 9.062], [7.892, 5.923, 10.459], [3.973, 7.919, 0.638], [5.926, 7.896, 2.119], [5.913, 1.993, 3.527], [3.956, 2.012, 4.912], [3.964, 0.021, 6.259], [5.955, 7.885, 7.686], [5.941, 1.984, 9.072], [3.955, 1.982, 10.478], [3.975, 3.961, 0.642], [5.933, 3.983, 2.106], [5.934, 5.929, 3.499], [3.976, 5.905, 4.882], [3.936, 3.942, 6.281], [5.927, 3.985, 7.661], [5.91, 5.929, 9.086], [3.978, 5.929, 10.447], [7.914, 7.905, 11.896], [1.989, 7.902, 13.31], [2.013, 1.975, 14.742], [7.903, 1.977, 16.142], [7.908, 3.963, 11.916], [1.992, 3.963, 13.313], [1.979, 5.932, 14.744], [7.877, 5.928, 16.142], [3.959, 7.874, 11.862], [5.926, 7.882, 13.323], [5.901, 1.977, 14.731], [3.968, 1.976, 16.15], [3.965, 3.993, 11.87], [5.924, 3.984, 13.332], [5.936, 5.931, 14.725], [3.995, 5.928, 16.135], [-0.02, 7.912, 17.512], [1.988, 7.915, 18.776], [1.992, 1.943, 20.137], [0.03, 1.95, 21.473], [0.031, 7.917, 22.846], [1.956, 0.014, 24.262], [1.969, 1.974, 25.667], [0.14, 1.968, 27.159], [-0.011, 3.948, 17.529], [1.988, 3.946, 18.826], [1.986, 5.96, 20.107], [0.053, 5.948, 21.478], [0.142, 3.939, 22.745], [1.949, 3.935, 24.253], [1.864, 5.934, 25.549], [0.039, 5.967, 27.049], [3.979, 0.018, 17.486], [5.927, -0.001, 18.864], [5.925, 1.973, 20.206], [3.928, 1.951, 21.532], [3.932, 7.886, 22.896], [5.964, 7.834, 24.156], [5.927, 1.869, 25.777], [3.804, 1.963, 27.172], [3.97, 3.929, 17.502], [5.928, 3.947, 18.866], [5.928, 5.93, 20.206], [3.903, 5.947, 21.496], [3.811, 3.966, 22.799], [5.957, 4.039, 24.157], [6.068, 6.061, 25.652], [3.937, 5.96, 27.047], [0.059, 7.906, 28.466], [1.956, 7.912, 29.892], [1.949, 1.992, 31.187], [-0.016, 1.984, 32.512], [0.028, 3.982, 28.424], [1.956, 3.969, 29.841], [1.974, 5.931, 31.189], [-0.019, 5.938, 32.481], [3.902, 0.094, 28.572], [5.957, 0.025, 29.783], [5.966, 1.983, 31.141], [3.972, 1.987, 32.461], [3.929, 3.871, 28.529], [5.957, 3.94, 29.779], [5.938, 5.939, 31.106], [3.974, 5.936, 32.468]]}, "run_times": ["r²SCAN+rVV10 relaxation of the 32-atom cell in our DFT code, 2 runs (32 atoms): 10 to 19 s each on 16 vCPUs (AMD EPYC).", "HSE06 levels of the 32-atom cell in our DFT code, 2 runs (32 atoms): 21 to 25 s each on 16 vCPUs (AMD EPYC).", "r²SCAN+rVV10 relaxation of a random cell of 256 atoms in our DFT code, 8 runs (256 atoms): 97 to 187 s each on 32 vCPUs (AMD EPYC, Intel Xeon).", "HSE06 levels of a random cell of 256 atoms in our DFT code, 8 runs (256 atoms): 14 to 25 s each on one H200."]}